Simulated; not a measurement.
{"material": "amorphous La₀.₇Si₀.₃O₁.₆₅ on monolayer MoS₂", "family": "amorphous insulators on monolayer channels", "design": {"channel": "MoS2", "host": "La", "guest": "Si", "share": 0.3, "nitrogen": 0}, "what": "one periodic stack of amorphous La₀.₇Si₀.₃O₁.₆₅ and monolayer MoS₂, with two interfaces", "formula": "La28Mo12H8O70S24Si12", "method": "A stack is periodic, with one perfect trigonal prismatic sheet of 12 formula units between the two faces of a film of the insulator. The film was melted and quenched alone by the learned potential PET-MAD, with every mass set to 25 u, and four hydrogens on each face, which extra anions balance (two H₂O in an oxide). Restraints kept it within 21 Å, the anions apart, and each hydrogen on an anion near its face. That potential, with D3's dispersion, laid the sheet on the film and set the stack's height. Then r²SCAN+rVV10 relaxed its atoms for up to about eight steps at Γ, and r²SCAN at one other k-point lined up the sheet and the film's middle by the potentials at their atoms. The insulator's edges are medians over 6 cells of the glass alone, which PET-MAD quenched and r²SCAN relaxed. They are from PBE0 with 1/ε∞ of exact exchange, in one snapshot of PET-MAD's zero-point and 300 K vibrations. The sheet is cut from the 2H crystal, as r²SCAN+rVV10 relaxes that. Its edges are the free sheet's in HSE06, each moved as spin–orbit coupling moves r²SCAN's. The code is our DFT code, but for the crystal, the spin–orbit shifts and the glass's ε∞, which are VASP's.", "check_against_measurements": {"summary": "This method failed its check, against 20 barriers for holes by photoemission on MoS₂ and WS₂ of one or more layers. A change of insulator was 1.31 eV off (root mean square), where 0.5 was allowed and predicting no change gives 1.28. The values were 1.0 eV off, and the worst, one each of TiO₂ and ZnO, 2.5 eV. Three changes of channel on silica were 0.95 eV off, against 0.57. Six conduction edges by internal photoemission were from 0.4 eV too low to 1.4 eV too high. These figures are from before hydrogen was tethered to the anions in the melt. The channel's gap, which the barrier for electrons subtracts, is unchecked, as are the density, the permittivity and the bonds.", "properties": {}}, "caveats": ["The barriers rest on the dipoles of the film's faces, which the potential and the assumed amount of hydrogen set, and the standard errors leave that out. The potential feels no long-range field, and nothing keeps a film unpolarised. So a stack's barriers are for the film's middle, between faces whose own can differ by 2 eV. An insulator that is grown on a sheet may meet it quite differently, and its screening of the sheet's gap isn't included.", "A stack has a gap if r²SCAN gives it over 0.3 eV at its one k-point. The others are averaged in, and the mean is unsound if they are the majority.", "By our own rule, a cell is partly crystallised if its cations' strongest Bragg peak is over half a perfect crystal's. Glassy ones have 0.15 to 0.4 of it, and some lie between.", "The hybrid's gaps of these glasses can miss those of real films by about 2 eV either way. Silica's is 9.9 eV against a measured 8.9 (Afanas'ev and Stesmans, 2000).", "The quick quench leaves defects in some films, such as molecules of water, or silicon with under four anions."], "this_stack": {"electron_barrier_ev": 3.821, "hole_barrier_ev": 0.124, "r2scan_gap_at_one_k_point_ev": 1.222}, "mean_of_all_stacks": {"electron_barrier_ev": 3.73, "hole_barrier_ev": 0.213, "percent_with_a_gap": 93.75}, "partly_crystallised": false, "strongest_bragg_peak_of_the_cations": 0.426, "closest_pair_across_without_hydrogen": {"atoms": "S–O", "angstrom": 2.82}, "hydrogens_on_no_anion": 0, "oxygens_with_two_or_more_hydrogens": 0, "silicons_with_under_four_anions": 0, "quench_ps": 15.3, "structure_from_learned_potential": {"lattice_angstrom": [[11.0, 0.0, 0.0], [-5.5, 9.526, 0.0], [0.0, 0.0, 24.638]], "sites_fractional": [["Mo", 0.1661, 0.6857, 0.0618], ["S", 0.8316, 0.35, 0.9975], ["S", 0.8317, 0.3506, 0.1233], ["Mo", 0.3329, 0.0163, 0.0617], ["S", 0.0006, 0.6839, 0.9974], ["S", 0.9971, 0.6844, 0.1237], ["Mo", 0.1658, 0.1842, 0.0608], ["S", 0.8339, 0.8519, 0.996], ["S", 0.8329, 0.8528, 0.1221], ["Mo", 0.3335, 0.5177, 0.0617], ["S", 0.9996, 0.1844, 0.9973], ["S", 0.9971, 0.183, 0.1231], ["Mo", 0.4988, 0.8505, 0.0608], ["S", 0.1667, 0.5191, 0.0001], ["S", 0.1652, 0.517, 0.1245], ["Mo", 0.4989, 0.3521, 0.0602], ["S", 0.1684, 0.0176, 0.9981], ["S", 0.1649, 0.0164, 0.1238], ["Mo", 0.666, 0.6864, 0.059], ["S", 0.3317, 0.3514, 0.9974], ["S", 0.3329, 0.3508, 0.1242], ["Mo", 0.8316, 0.017, 0.0594], ["S", 0.496, 0.6836, 0.9973], ["S", 0.5007, 0.6852, 0.1237], ["Mo", 0.6663, 0.1828, 0.0603], ["S", 0.332, 0.8503, 0.9983], ["S", 0.3337, 0.8512, 0.1248], ["Mo", 0.8325, 0.518, 0.06], ["S", 0.4986, 0.1834, 0.9983], ["S", 0.5009, 0.1861, 0.1237], ["Mo", 0.9988, 0.8503, 0.0599], ["S", 0.6661, 0.5186, 0.9966], ["S", 0.6657, 0.5212, 0.1214], ["Mo", 0.998, 0.3497, 0.0609], ["S", 0.6639, 0.0156, 0.9966], ["S", 0.6662, 0.0172, 0.1232], ["O", 0.8499, 0.7442, 0.8289], ["Si", 0.6779, 0.7116, 0.7151], ["O", 0.0743, 0.7871, 0.7147], ["O", 0.5789, 0.3752, 0.8793], ["La", 0.1069, 0.142, 0.4312], ["La", 0.1025, 0.4773, 0.4515], ["O", 0.7882, 0.0431, 0.7549], ["La", 0.2571, 0.5558, 0.8787], ["Si", 0.7751, 0.8485, 0.414], ["O", 0.678, 0.6774, 0.4126], ["O", 0.7213, 0.3045, 0.4329], ["O", 0.4938, 0.2274, 0.6792], ["O", 0.0213, 0.3329, 0.2847], ["O", 0.5447, 0.0321, 0.3828], ["La", 0.2477, 0.3329, 0.3019], ["Si", 0.759, 0.0871, 0.6937], ["O", 0.9657, 0.6715, 0.2584], ["O", 0.2546, 0.4974, 0.6496], ["O", 0.718, 0.5267, 0.313], ["O", 0.5198, 0.1354, 0.4984], ["O", 0.3639, 0.4369, 0.7451], ["Si", 0.1695, 0.8204, 0.3797], ["O", 0.9646, 0.6091, 0.4801], ["O", 0.0963, 0.125, 0.2437], ["La", 0.8434, 0.5047, 0.5604], ["Si", 0.2937, 0.8748, 0.8382], ["La", 0.9386, 0.2967, 0.7958], ["O", 0.014, 0.382, 0.8863], ["Si", 0.0875, 0.7137, 0.6588], ["O", 0.3617, 0.8434, 0.7835], ["La", 0.4555, 0.4977, 0.4629], ["O", 0.6405, 0.4298, 0.4972], ["O", 0.8311, 0.435, 0.7847], ["O", 0.2575, 0.2943, 0.5038], ["O", 0.4996, 0.7052, 0.8627], ["O", 0.0785, 0.0379, 0.5364], ["La", 0.3286, 0.636, 0.725], ["O", 0.5012, 0.5785, 0.5615], ["O", 0.7533, 0.2901, 0.5976], ["La", 0.8103, 0.5487, 0.4081], ["O", 0.8374, 0.8376, 0.7115], ["La", 0.352, 0.1694, 0.8829], ["O", 0.847, 0.2612, 0.7028], ["O", 0.2543, 0.7602, 0.6567], ["O", 0.7738, 0.7269, 0.2378], ["O", 0.3404, 0.1747, 0.5808], ["O", 0.1777, 0.1156, 0.3452], ["La", 0.4511, 0.8893, 0.4581], ["O", 0.7756, 0.7831, 0.576], ["O", 0.6507, 0.2523, 0.3076], ["O", 0.8354, 0.0586, 0.8571], ["O", 0.6822, 0.913, 0.4413], ["O", 0.1947, 0.7316, 0.8704], ["O", 0.0795, 0.4901, 0.5511], ["La", 0.329, 0.0239, 0.7254], ["Si", 0.5804, 0.2787, 0.4648], ["La", 0.7267, 0.3967, 0.696], ["O", 0.6759, 0.5229, 0.6185], ["O", 0.2239, 0.8847, 0.3187], ["O", 0.5768, 0.9259, 0.5478], ["O", 0.8486, 0.9339, 0.3577], ["Si", 0.2133, 0.1879, 0.5544], ["O", 0.458, 0.3166, 0.2846], ["La", 0.1022, 0.8404, 0.5096], ["La", 0.4098, 0.1144, 0.3485], ["O", 0.946, 0.2088, 0.4504], ["La", 0.9767, 0.9767, 0.7988], ["O", 0.211, 0.7007, 0.3915], ["Si", 0.6396, 0.6437, 0.5996], ["O", 0.5937, 0.0266, 0.683], ["O", 0.1504, 0.5269, 0.7896], ["La", 0.0145, 0.3452, 0.6255], ["O", 0.9031, 0.8967, 0.4583], ["La", 0.9957, 0.6565, 0.8003], ["O", 0.3301, 0.389, 0.85], ["La", 0.3316, 0.6686, 0.5732], ["La", 0.5972, 0.9161, 0.8222], ["La", 0.0126, 0.9208, 0.2977], ["O", 0.3499, 0.2106, 0.7894], ["Si", 0.8007, 0.5973, 0.2544], ["La", 0.6056, 0.5762, 0.8298], ["La", 0.0945, 0.5752, 0.3037], ["O", 0.2435, 0.9426, 0.4258], ["O", 0.7078, 0.4439, 0.2245], ["O", 0.1086, 0.0896, 0.8809], ["Si", 0.2824, 0.3143, 0.7897], ["O", 0.1462, 0.2316, 0.6048], ["O", 0.002, 0.7606, 0.3749], ["O", 0.6729, 0.5687, 0.7362], ["O", 0.1138, 0.2322, 0.7807], ["O", 0.0383, 0.7707, 0.6061], ["O", 0.3028, 0.5725, 0.2781], ["O", 0.5873, 0.6824, 0.6581], ["O", 0.8468, 0.0694, 0.6427], ["O", 0.2978, 0.8478, 0.5348], ["O", 0.3443, 0.6266, 0.4794], ["O", 0.2345, 0.382, 0.3954], ["O", 0.9544, 0.4497, 0.3728], ["La", 0.7854, 0.1827, 0.3747], ["Si", 0.6218, 0.3675, 0.2818], ["La", 0.9932, 0.9587, 0.6422], ["O", 0.1836, 0.0923, 0.6939], ["O", 0.1916, 0.9327, 0.8163], ["La", 0.365, 0.339, 0.6567], ["O", 0.4702, 0.2845, 0.4212], ["O", 0.4308, 0.0003, 0.8679], ["O", 0.9782, 0.5444, 0.66], ["O", 0.5831, 0.7412, 0.7587], ["La", 0.5229, 0.0936, 0.5911], ["La", 0.796, 0.9844, 0.5268], ["H", 0.6811, 0.7085, 0.2289], ["H", 0.3897, 0.6604, 0.278], ["H", 0.0723, 0.1298, 0.2065], ["H", 0.9926, 0.2893, 0.2495], ["H", 0.9625, 0.3466, 0.9196], ["H", 0.086, 0.1581, 0.8945], ["H", 0.857, 0.0626, 0.8952], ["H", 0.6606, 0.3697, 0.8891]]}, "structure_after_r2scan": {"lattice_angstrom": [[11.0, 0.0, 0.0], [-5.5, 9.526, 0.0], [0.0, 0.0, 24.638]], "sites_fractional": [["Mo", 0.1584, 0.7192, 0.0604], ["S", 0.8245, 0.3839, 0.9965], ["S", 0.8265, 0.3865, 0.1234], ["Mo", 0.3261, 0.051, 0.0616], ["S", 0.9928, 0.7182, 0.9956], ["S", 0.9903, 0.7189, 0.1225], ["Mo", 0.1592, 0.2178, 0.0602], ["S", 0.8256, 0.8858, 0.995], ["S", 0.8249, 0.8845, 0.1223], ["Mo", 0.3252, 0.5516, 0.0606], ["S", 0.9929, 0.2173, 0.9967], ["S", 0.9914, 0.2175, 0.1232], ["Mo", 0.4913, 0.885, 0.0605], ["S", 0.1584, 0.5526, 0.9978], ["S", 0.1578, 0.5514, 0.1239], ["Mo", 0.4925, 0.3861, 0.0599], ["S", 0.1619, 0.0517, 0.9975], ["S", 0.157, 0.0493, 0.1235], ["Mo", 0.6583, 0.7192, 0.0584], ["S", 0.3249, 0.3847, 0.9964], ["S", 0.3257, 0.3847, 0.1238], ["Mo", 0.8251, 0.051, 0.0595], ["S", 0.4894, 0.7188, 0.9964], ["S", 0.493, 0.7182, 0.1234], ["Mo", 0.6597, 0.2185, 0.0605], ["S", 0.325, 0.8856, 0.9973], ["S", 0.325, 0.8838, 0.1247], ["Mo", 0.825, 0.552, 0.0591], ["S", 0.4922, 0.2171, 0.9982], ["S", 0.4938, 0.2204, 0.1242], ["Mo", 0.9915, 0.8845, 0.0589], ["S", 0.658, 0.5518, 0.9953], ["S", 0.659, 0.5551, 0.1216], ["Mo", 0.9916, 0.3844, 0.06], ["S", 0.6578, 0.0511, 0.9967], ["S", 0.6595, 0.0515, 0.1236], ["O", 0.8499, 0.7236, 0.8281], ["Si", 0.6802, 0.6983, 0.7132], ["O", 0.0663, 0.7397, 0.7256], ["O", 0.5894, 0.3601, 0.879], ["La", 0.1176, 0.1404, 0.4356], ["La", 0.1056, 0.4666, 0.455], ["O", 0.7901, 0.0283, 0.7517], ["La", 0.2633, 0.5393, 0.8778], ["Si", 0.7795, 0.8397, 0.4136], ["O", 0.676, 0.6684, 0.4128], ["O", 0.6635, 0.2925, 0.4093], ["O", 0.4905, 0.2211, 0.6773], ["O", 0.9908, 0.287, 0.3014], ["O", 0.542, 0.0116, 0.3795], ["La", 0.2472, 0.3277, 0.3073], ["Si", 0.7638, 0.0801, 0.6917], ["O", 0.9674, 0.65, 0.2448], ["O", 0.2682, 0.4987, 0.6473], ["O", 0.7468, 0.509, 0.3118], ["O", 0.5539, 0.1334, 0.4951], ["O", 0.3669, 0.4267, 0.742], ["Si", 0.1768, 0.8047, 0.3744], ["O", 0.9736, 0.6081, 0.4813], ["O", 0.0989, 0.1279, 0.2442], ["La", 0.8546, 0.4993, 0.5621], ["Si", 0.3099, 0.867, 0.8401], ["La", 0.9407, 0.2774, 0.7958], ["O", 0.0086, 0.3902, 0.8862], ["Si", 0.087, 0.6982, 0.6639], ["O", 0.3748, 0.8357, 0.7846], ["La", 0.4523, 0.4892, 0.4653], ["O", 0.6469, 0.4207, 0.4938], ["O", 0.8274, 0.4137, 0.7865], ["O", 0.2388, 0.3078, 0.5128], ["O", 0.5062, 0.6869, 0.8626], ["O", 0.0904, 0.0409, 0.5375], ["La", 0.3288, 0.6267, 0.7259], ["O", 0.5085, 0.5719, 0.5613], ["O", 0.7592, 0.2831, 0.5982], ["La", 0.8118, 0.546, 0.412], ["O", 0.8401, 0.8213, 0.7099], ["La", 0.355, 0.1567, 0.8778], ["O", 0.862, 0.2535, 0.7024], ["O", 0.2577, 0.7565, 0.6606], ["O", 0.7801, 0.7246, 0.246], ["O", 0.3628, 0.1927, 0.5736], ["O", 0.181, 0.1115, 0.3485], ["La", 0.4547, 0.8786, 0.4565], ["O", 0.788, 0.7777, 0.5734], ["O", 0.6417, 0.2283, 0.2943], ["O", 0.8432, 0.0563, 0.8567], ["O", 0.6898, 0.909, 0.44], ["O", 0.217, 0.7263, 0.875], ["O", 0.0823, 0.4849, 0.5524], ["La", 0.3331, 0.0099, 0.724], ["Si", 0.5656, 0.2669, 0.4633], ["La", 0.7327, 0.3792, 0.6961], ["O", 0.679, 0.5154, 0.617], ["O", 0.2362, 0.8923, 0.3175], ["O", 0.5785, 0.9107, 0.5488], ["O", 0.8506, 0.9171, 0.3561], ["Si", 0.2202, 0.1926, 0.5581], ["O", 0.468, 0.3292, 0.2944], ["La", 0.1101, 0.8388, 0.5115], ["La", 0.4203, 0.1146, 0.3534], ["O", 0.942, 0.197, 0.4527], ["La", 0.9929, 0.9569, 0.7902], ["O", 0.2124, 0.6794, 0.3819], ["Si", 0.6513, 0.6419, 0.5971], ["O", 0.6004, 0.0327, 0.6827], ["O", 0.1566, 0.5126, 0.7924], ["La", 0.027, 0.3379, 0.6246], ["O", 0.9094, 0.8855, 0.4572], ["La", 0.9985, 0.631, 0.8107], ["O", 0.3337, 0.3738, 0.8474], ["La", 0.3428, 0.6732, 0.5745], ["La", 0.61, 0.9018, 0.821], ["La", 0.0245, 0.9186, 0.2994], ["O", 0.3547, 0.1997, 0.7859], ["Si", 0.8047, 0.5885, 0.2519], ["La", 0.6089, 0.5566, 0.8261], ["La", 0.0575, 0.538, 0.3073], ["O", 0.2411, 0.9146, 0.4253], ["O", 0.6876, 0.4433, 0.2208], ["O", 0.113, 0.0851, 0.88], ["Si", 0.2862, 0.3027, 0.7859], ["O", 0.1617, 0.2169, 0.6161], ["O", 0.0072, 0.7349, 0.3648], ["O", 0.6658, 0.549, 0.7312], ["O", 0.1175, 0.2195, 0.7787], ["O", 0.0435, 0.7661, 0.6127], ["O", 0.2658, 0.5445, 0.2729], ["O", 0.5946, 0.678, 0.6552], ["O", 0.8447, 0.0595, 0.6389], ["O", 0.3096, 0.8576, 0.5384], ["O", 0.349, 0.6269, 0.4809], ["O", 0.2416, 0.3786, 0.3993], ["O", 0.9409, 0.4269, 0.3826], ["La", 0.7831, 0.1699, 0.3764], ["Si", 0.6229, 0.3581, 0.2802], ["La", 0.9915, 0.9513, 0.6398], ["O", 0.1418, 0.0227, 0.7099], ["O", 0.2061, 0.9248, 0.8201], ["La", 0.4086, 0.3716, 0.6498], ["O", 0.4161, 0.2444, 0.4391], ["O", 0.4473, 0.9948, 0.8691], ["O", 0.9818, 0.5282, 0.657], ["O", 0.5854, 0.7269, 0.7569], ["La", 0.5276, 0.0894, 0.5886], ["La", 0.7988, 0.9828, 0.5254], ["H", 0.6912, 0.713, 0.2574], ["H", 0.3442, 0.6389, 0.2758], ["H", 0.0742, 0.1376, 0.2076], ["H", 0.9732, 0.2317, 0.2689], ["H", 0.9452, 0.3397, 0.9154], ["H", 0.0904, 0.1592, 0.8822], ["H", 0.8783, 0.0608, 0.893], ["H", 0.6673, 0.3453, 0.8714]]}, "definitions": "The barrier for holes is the channel's valence edge less the insulator's, and that for electrons is the insulator's conduction edge less the channel's. By our own rule, the glass's valence edge passes over one filled level for every 20 anions, which in oxides usually puts it 0.2 to 0.7 eV under the highest, and with nitrogen can put it further. Its conduction edge passes over up to as many empty levels that are spread over fewer than ten atoms.", "run_times": ["r²SCAN and HSE06 on the channel in our DFT code, 2 runs (3 to 12 atoms): 8 to 30 s each on 16 vCPUs (AMD EPYC, Intel Xeon).", "melt, quench and vibrations of the glass with PET-MAD, 6 runs (98 atoms): 1,743 to 2,119 s each on 4 vCPUs (AMD EPYC).", "r²SCAN relaxation of the glass in our DFT code, 6 runs (98 atoms): 202 to 848 s each on 16 vCPUs (AMD EPYC, Intel Xeon).", "levels of the glass in our DFT code, once with HSE06 and twice with dielectric-dependent PBE0, 6 runs (98 atoms): 207 to 514 s each on 16 vCPUs (AMD EPYC).", "melt and quench of the film with PET-MAD, 16 runs (118 atoms): 1,985 to 2,770 s each on 4 vCPUs (AMD EPYC).", "relaxation of the sheet on the film with PET-MAD and D3, 16 runs (154 atoms): 447 to 1,553 s each on 4 vCPUs (AMD EPYC).", "r²SCAN+rVV10 relaxation of the stack in our DFT code, 16 runs (154 atoms): 77 to 162 s each on 16 vCPUs (AMD EPYC, Intel Xeon)."]}